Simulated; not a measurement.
{"material": "amorphous SiO₂/largely crystalline HfO₂ with an oxide layer of 75% Ba and 25% Ta", "family": "dipole layers between amorphous silica and largely crystalline hafnia", "design": {"dopant": "Ta", "codopant": "Ba", "share": 75}, "added_cations_1e14_per_cm2": {"Ba": 5.44, "Ta": 1.81}, "method": "Learned potentials made this structure. NEP89 quenched the two films, and PET-MAD relaxed them, and then, with every mass set to 25 u, melted the middle of the stack at 5000 K, held it at 3200 K for 4.5 ps, cooled it to 1400 K in 9 ps and then to 100 K, and relaxed it. r²SCAN at 500 eV (PAW, Γ point, dipole correction) then relaxed it for up to 12 steps, towards 0.12 eV/Å. Atoms tagged 0 stayed where the potentials put them, and those tagged 2 moved as one body. The undoped stacks' and crystalline oxides' values were calculated beforehand in the DFT code, with the same PAW files. A threshold shift is the vacuum step of a blank, which is the same stack with a layer of HfO₂, less this stack's.", "check_against_measurements": "This method missed its check: for six elements, differences between mean shifts were 0.32 V off, where 0.25 was allowed and predicting no change gives 0.44. That supports a large change's direction, and not its size. The other quantities are unchecked. No measured shift was compared for Ba.", "limits": "There is no silicon channel, gate metal or fixed charge, and the layer was put at the interface by hand. The potentials have no explicit long-range electrostatics. PET-MAD's energies favour large dipoles more than r²SCAN's do, so it probably exaggerates differences between layers. The slab's free faces can set its gap. The melt's height is fixed by an assumed volume for each oxide, which the added thickness mostly repeats.", "note": "This is one small glass. Its step scatters from glass to glass by 0.6 to 1.2 V, depending on the layer, so only the mean of many is a prediction. A state's shares are as the DFT code divides it among the atoms, and another division would give other shares.", "zero_of_the_shifts": "The blank only adds HfO₂ to HfO₂, which should shift nothing, yet its vacuum step lies 0.26 ± 0.05 V from that of the stack with no layer, for an unknown cause. So the zero of these shifts is unsure by about that much, and those from the blank were mostly more negative than the measured ones.", "threshold_shift_of_all_cells_V": {"mean": -1.09, "standard_error": 0.079, "cells": 127, "mean_from_the_stack_with_no_layer": -0.825}, "r2SCAN": {"vacuum_step_hafnia_less_silica_eV": -0.741, "slab_gap_eV": 4.087, "highest_filled_state_shares": {"O": 0.93, "Si": 0.0, "Hf": 0.04, "Ba": 0.03, "Ta": 0.0}, "lowest_empty_state_shares": {"O": 0.39, "Si": 0.0, "Hf": 0.55, "Ba": 0.0, "Ta": 0.05}, "threshold_shift_V": -0.682, "largest_force_left_eV_per_angstrom": 0.955, "dopants": {"Ba": {"effective_coordination_number": 5.38, "oxygen_bond_angstrom": 2.68, "share_of_its_oxygens_on_Si": 0.61, "share_of_its_oxygens_on_Hf": 0.39}, "Ta": {"effective_coordination_number": 5.28, "oxygen_bond_angstrom": 1.946, "share_of_its_oxygens_on_Si": 0.18, "share_of_its_oxygens_on_Hf": 0.73}}, "Si_O_Si_bridges": 43, "oxygens_on_one_Si": 10, "O_O_bonds": 0}, "structure_from_the_learned_potentials": {"cell_angstrom": [10.5, 10.5, 30.0], "elements": "O O Si O O O O O O Si Si O Si Si Si O O O Si O O O Si O O O Si Si O O Si O O O Si O Si O O Si O O O O O Si O Si O Si Si O O Si Si Si O O O O O Si O O O O Si Si O O O O Hf Hf O Hf O O Hf O Hf O O Hf Hf O Hf O Hf O O O O O O Hf O O O O O Hf O Hf O O Hf Hf O O Hf O O O O O O O O O Hf O O O O Hf O O Hf Hf Hf O O Hf O Hf Hf O O O O O Hf O Ba O Ba O O Ba O Ta Ba O O Ba O Ta O O Ba O O", "tags": "1000010001111101010001000001111010010001110111011001110010010001001010101112121211112221212222111111221111212121222121221211221211112222222211221111111111111111111", "positions_angstrom": [[5.381, 4.517, 10.326], [2.27, 1.735, 8.584], [4.449, 5.534, 6.387], [8.019, 7.15, 5.394], [8.524, 3.012, 6.619], [0.703, 4.634, 10.623], [5.318, 6.712, 5.646], [0.569, 9.319, 8.834], [6.514, 10.289, 7.884], [3.039, 0.809, 9.708], [3.09, 6.595, 12.324], [5.924, 9.061, 10.052], [1.112, 1.695, 12.02], [2.891, 0.488, 15.874], [6.81, 8.898, 8.702], [8.176, 2.428, 13.519], [5.598, 1.404, 6.021], [8.348, 9.041, 9.334], [6.651, 0.181, 6.286], [6.735, 7.722, 7.592], [9.37, 0.597, 8.038], [3.606, 10.473, 14.434], [8.494, 4.187, 7.731], [1.124, 5.967, 8.51], [9.398, 8.479, 7.085], [2.342, 7.92, 7.363], [1.857, 1.486, 6.996], [9.958, 3.645, 10.37], [4.576, 0.953, 10.172], [2.249, 5.438, 13.156], [8.126, 3.893, 12.854], [7.057, 4.287, 8.432], [3.981, 3.57, 12.215], [2.818, 5.676, 6.293], [5.484, 4.293, 8.776], [1.643, 2.874, 12.986], [4.62, 2.615, 6.519], [8.17, 0.663, 5.85], [8.886, 5.684, 7.315], [4.143, 9.108, 13.627], [1.443, 1.016, 15.42], [4.652, 6.109, 12.32], [1.88, 10.378, 6.765], [5.34, 8.53, 14.493], [10.45, 2.188, 10.954], [1.0, 6.195, 10.161], [4.791, 5.529, 7.982], [2.847, 3.894, 13.378], [4.34, 9.55, 12.074], [1.972, 9.331, 7.998], [1.638, 6.504, 7.043], [8.665, 4.007, 11.29], [0.392, 0.605, 12.962], [5.174, 4.619, 11.89], [9.27, 1.555, 6.715], [6.573, 7.714, 5.972], [2.992, 7.888, 13.332], [0.367, 1.914, 6.438], [4.869, 4.063, 5.787], [6.426, 0.554, 11.931], [4.868, 2.918, 8.121], [9.285, 6.987, 6.433], [3.149, 9.836, 8.99], [8.822, 4.939, 13.85], [9.59, 3.572, 8.759], [6.321, 9.27, 5.5], [5.353, 10.296, 11.048], [9.541, 9.507, 8.341], [2.192, 0.952, 11.082], [3.066, 2.214, 6.199], [2.489, 6.623, 10.824], [0.346, 6.641, 6.041], [4.988, 4.115, 20.426], [4.92, 9.663, 20.49], [10.116, 0.323, 20.911], [3.104, 0.545, 23.069], [6.629, 0.269, 21.006], [8.353, 9.636, 22.59], [3.443, 1.681, 18.706], [6.602, 7.232, 24.603], [1.168, 9.453, 20.502], [0.698, 10.115, 18.631], [2.919, 9.778, 16.933], [10.091, 1.424, 19.18], [10.103, 5.792, 23.08], [3.099, 4.418, 24.554], [8.357, 3.128, 24.176], [6.82, 1.752, 16.711], [4.855, 8.379, 24.174], [6.464, 8.301, 20.433], [1.355, 6.908, 22.788], [4.852, 1.663, 22.783], [4.854, 6.911, 22.785], [3.101, 9.669, 24.537], [9.398, 0.56, 16.09], [8.226, 9.409, 20.445], [3.101, 5.496, 20.957], [4.969, 2.947, 18.652], [9.98, 8.285, 20.774], [8.364, 5.465, 18.941], [10.102, 7.231, 24.603], [3.104, 5.792, 23.08], [1.475, 7.772, 19.417], [1.436, 3.924, 20.469], [5.058, 0.353, 18.867], [2.842, 7.007, 17.351], [6.602, 5.795, 23.077], [6.739, 1.726, 18.65], [10.107, 1.978, 24.596], [9.098, 9.314, 13.912], [8.354, 8.382, 24.175], [8.366, 8.012, 18.914], [8.358, 4.387, 22.597], [1.358, 1.662, 22.778], [1.349, 9.634, 22.59], [3.251, 2.954, 20.478], [6.606, 9.674, 24.546], [3.909, 8.034, 19.883], [4.859, 9.635, 22.591], [10.108, 4.42, 24.554], [10.009, 6.794, 19.28], [3.103, 1.975, 24.603], [6.603, 5.498, 20.917], [1.456, 5.265, 19.008], [4.849, 4.384, 22.597], [4.853, 3.128, 24.178], [8.261, 0.252, 18.919], [6.604, 4.421, 24.548], [1.398, 8.487, 17.327], [6.727, 6.756, 19.103], [8.443, 4.101, 20.439], [10.104, 5.466, 20.936], [8.352, 6.911, 22.786], [10.105, 0.543, 23.07], [6.603, 1.981, 24.599], [1.354, 8.378, 24.174], [6.603, 0.546, 23.071], [3.106, 7.228, 24.606], [10.103, 9.672, 24.545], [8.355, 1.662, 22.783], [10.4, 7.176, 17.369], [3.0, 0.095, 20.736], [1.356, 3.127, 24.176], [1.354, 4.383, 22.595], [7.33, 9.314, 16.354], [4.789, 5.574, 18.945], [4.623, 6.227, 15.661], [8.633, 2.781, 18.638], [10.426, 7.137, 10.834], [5.593, 1.959, 14.322], [6.723, 2.994, 20.424], [10.454, 10.355, 14.776], [8.727, 0.004, 11.652], [10.147, 2.913, 20.645], [6.486, 4.276, 12.752], [10.25, 6.943, 13.423], [3.645, 3.835, 14.736], [3.074, 6.491, 19.195], [0.829, 8.813, 15.385], [6.241, 7.223, 17.3], [9.008, 3.135, 15.964], [3.649, 1.675, 16.673], [1.41, 2.3, 18.839]]}, "structure_after_r2SCAN": {"cell_angstrom": [10.5, 10.5, 30.0], "elements": "O O Si O O O O O O Si Si O Si Si Si O O O Si O O O Si O O O Si Si O O Si O O O Si O Si O O Si O O O O O Si O Si O Si Si O O Si Si Si O O O O O Si O O O O Si Si O O O O Hf Hf O Hf O O Hf O Hf O O Hf Hf O Hf O Hf O O O O O O Hf O O O O O Hf O Hf O O Hf Hf O O Hf O O O O O O O O O Hf O O O O Hf O O Hf Hf Hf O O Hf O Hf Hf O O O O O Hf O Ba O Ba O O Ba O Ta Ba O O Ba O Ta O O Ba O O", "tags": "1000010001111101010001000001111010010001110111011001110010010001001010101112121211112221212222111111221111212121222121221211221211112222222211221111111111111111111", "positions_angstrom": [[5.342, 4.346, 10.324], [2.27, 1.735, 8.584], [4.449, 5.534, 6.387], [8.019, 7.15, 5.394], [8.524, 3.012, 6.619], [0.6, 4.533, 10.64], [5.318, 6.712, 5.646], [0.569, 9.319, 8.834], [6.514, 10.289, 7.884], [3.013, 0.796, 9.714], [2.953, 6.286, 12.322], [5.94, 9.017, 10.033], [0.93, 1.472, 11.968], [3.074, -0.307, 15.531], [6.81, 8.898, 8.702], [8.161, 2.168, 13.429], [5.598, 1.404, 6.021], [8.346, 9.04, 9.323], [6.651, 0.181, 6.286], [6.735, 7.722, 7.592], [9.37, 0.597, 8.038], [4.008, 9.99, 14.187], [8.494, 4.187, 7.731], [1.124, 5.967, 8.51], [9.398, 8.479, 7.085], [2.342, 7.92, 7.363], [1.857, 1.486, 6.996], [9.867, 3.534, 10.381], [4.553, 0.885, 10.201], [2.083, 5.15, 13.131], [7.936, 3.633, 12.822], [7.057, 4.287, 8.432], [3.697, 3.291, 12.044], [2.818, 5.676, 6.293], [5.484, 4.293, 8.776], [1.362, 2.642, 13.0], [4.62, 2.615, 6.519], [8.17, 0.663, 5.85], [8.886, 5.684, 7.315], [4.304, 8.633, 13.318], [1.724, 0.273, 14.892], [4.496, 5.738, 12.296], [1.88, 10.378, 6.765], [5.596, 7.945, 13.932], [10.314, 2.037, 10.889], [0.9, 6.088, 10.143], [4.791, 5.529, 7.982], [2.648, 3.583, 13.299], [4.141, 9.113, 11.758], [1.972, 9.331, 7.998], [1.638, 6.504, 7.043], [8.546, 3.868, 11.289], [0.225, 0.289, 12.805], [4.975, 4.252, 11.845], [9.27, 1.555, 6.715], [6.573, 7.714, 5.972], [3.008, 7.556, 13.335], [0.367, 1.914, 6.438], [4.869, 4.063, 5.787], [6.104, 0.262, 12.16], [4.868, 2.918, 8.121], [9.285, 6.987, 6.433], [3.149, 9.836, 8.99], [8.447, 4.747, 13.854], [9.59, 3.572, 8.759], [6.321, 9.27, 5.5], [5.188, 10.113, 11.041], [9.541, 9.507, 8.341], [2.146, 0.911, 11.064], [3.066, 2.214, 6.199], [2.367, 6.454, 10.838], [0.346, 6.641, 6.041], [5.106, 3.222, 19.945], [5.077, 8.644, 19.962], [10.256, -0.655, 20.329], [3.246, -0.415, 22.531], [6.779, -0.658, 20.436], [8.496, 8.677, 22.052], [3.53, 0.708, 18.475], [6.745, 6.272, 24.066], [1.294, 8.495, 19.971], [0.861, 9.144, 18.078], [3.038, 8.771, 16.278], [10.192, 0.46, 18.508], [10.246, 4.833, 22.542], [3.242, 3.459, 24.016], [8.499, 2.168, 23.639], [6.886, 0.898, 16.454], [4.997, 7.42, 23.636], [6.638, 7.351, 19.896], [1.497, 5.949, 22.25], [4.995, 0.704, 22.246], [4.996, 5.951, 22.248], [3.244, 8.709, 23.999], [9.834, 0.415, 16.225], [8.426, 8.439, 19.924], [3.25, 4.572, 20.411], [5.094, 1.948, 18.355], [10.175, 7.296, 20.272], [8.524, 4.467, 18.336], [10.244, 6.271, 24.065], [3.246, 4.832, 22.542], [1.617, 6.828, 18.848], [1.521, 2.96, 19.954], [5.171, -0.671, 18.363], [2.969, 6.088, 16.796], [6.745, 4.835, 22.54], [6.83, 0.739, 18.407], [10.25, 1.018, 24.059], [8.869, 9.212, 13.907], [8.496, 7.423, 23.637], [8.58, 7.016, 18.44], [8.501, 3.427, 22.06], [1.5, 0.703, 22.24], [1.492, 8.674, 22.052], [3.347, 2.027, 20.115], [6.748, 8.715, 24.008], [4.02, 7.062, 19.366], [5.002, 8.676, 22.053], [10.251, 3.461, 24.017], [10.204, 5.809, 18.746], [3.246, 1.015, 24.066], [6.753, 4.585, 20.375], [1.59, 4.302, 18.464], [4.992, 3.425, 22.06], [4.996, 2.168, 23.641], [8.395, -0.753, 18.389], [6.747, 3.462, 24.01], [1.49, 7.554, 16.791], [6.913, 5.82, 18.574], [8.576, 3.135, 19.941], [10.25, 4.5, 20.39], [8.495, 5.952, 22.248], [10.248, -0.416, 22.533], [6.746, 1.021, 24.062], [1.496, 7.418, 23.637], [6.746, -0.414, 22.534], [3.249, 6.269, 24.068], [10.246, 8.713, 24.008], [8.498, 0.703, 22.246], [10.579, 6.129, 16.785], [3.149, -0.832, 20.198], [1.499, 2.167, 23.638], [1.496, 3.423, 22.057], [7.27, 8.727, 15.961], [4.949, 4.64, 18.382], [4.854, 5.7, 15.136], [8.666, 1.835, 18.27], [10.286, 7.018, 10.754], [5.522, 1.627, 14.427], [6.844, 2.076, 20.075], [10.417, 10.042, 14.678], [8.439, -0.031, 11.694], [10.262, 1.947, 20.12], [6.26, 3.826, 12.714], [9.933, 6.689, 13.282], [3.492, 3.423, 14.61], [3.217, 5.523, 18.599], [0.523, 8.33, 15.125], [6.424, 6.451, 16.834], [8.98, 3.016, 15.95], [3.696, 0.822, 16.486], [1.543, 1.349, 18.42]]}, "run_times": ["melt and quench of 2 cells with the learned potential PET-MAD, 64 runs (163 atoms): 2,052 to 5,131 s each on 4 vCPUs (AMD EPYC, Intel Xeon).", "r²SCAN relaxation, 128 runs (163 atoms): 124 to 1,197 s each on 16 vCPUs (AMD EPYC, Intel Xeon).", "HSE06 single point, 4 runs (163 atoms): 412 to 1,347 s each on 16 vCPUs (AMD EPYC, Intel Xeon)."]}